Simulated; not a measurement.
{"formula": "La3Co4Ga4", "space_group": "I-43m", "property": "altermagnetism and spin splitting", "method": {"name": "r²SCAN", "program": "dft", "known_error": "Its classing of a given order agreed with a second analysis for all 137 antiferromagnets in our tests, so it is as sure as the calculated order and structure."}, "notes": ["The remaining notes are on the crystal's structure and ground state.", "r²SCAN puts the magnetic metals Cr, Fe and Co too low in energy beside many of their compounds, so one that has been made can seem unstable, most of all where that element is among its competing phases.", "r²SCAN can give a metal moments that are too large, or that the real one lacks, and can choose the wrong order."], "caution": "The crystal's structure or ground state is in some doubt; see the notes after the results.", "structure": {"cell": {"a": 7.493}, "sites": [["La", "6b", 0, 0.5, 0.5], ["Co", "8c", 0.118, 0.118, 0.118], ["Ga", "8c", 0.3015, 0.3015, 0.3015]], "relaxed_in": "r²SCAN", "starting_structure": "a calculated one from the Alexandria database"}, "values": {"is_altermagnet": false, "largest_spin_moment_within_a_sphere_μB": 1.28, "best_other_order_less_best_altermagnet_meV_per_magnetic_atom": -2.2}, "ground_state": {"method": "r²SCAN", "program": "dft", "energy_above_hull_meV_per_atom": 81, "magnetic_order": "antiferromagnetic"}, "notes_on_the_results": {"notes": ["In the calculated order, spins are opposed in 2/3 of the Co–Co pairs at 2.50 Å. The real crystal's pattern can be another.", "It isn't an altermagnet, since a translation takes one spin's atoms to the other's, which makes the two spins' bands the same at every k-point. Of the orders that were searched, the best altermagnet lies within 4 meV per Co of it, which is too close to rank. The two oppose about the same shares of the near pairs of spins, so a list of orders by those shares may show them as one.", "The remaining notes are on the crystal's structure and ground state.", "In its magnetic order, a distortion strains the crystal by up to 1.5% and shifts atoms by up to 0.06 Å, which is averaged out in the structure that is given."]}}